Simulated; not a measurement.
{"formula": "AcCdSi", "space_group": "Imma", "property": "relaxed structure and formation energy", "method": {"name": "r²SCAN", "program": "dft", "known_error": "On alloys and other crystals with few anions or none in our tests, it missed measured formation enthalpies by 0.05 eV per atom and volumes by 1.5% on average."}, "notes": ["A learned potential took the relaxation's first steps, and DFT finished it. No distortion of lower symmetry was looked for, except any that an order of spins or orbitals brings, so the crystal may be unstable against one.", "The values with spin–orbit coupling rest on a further run, with no atom moved. All the others leave it out.", "The hull is built from a list of measured and predicted phases of these elements, in the same method. Most of those were relaxed by a learned potential and then loosely by DFT, which in a few left the potential's cell as it was.", "The states at the Fermi level are averaged over about 0.1 eV.", "The formation energy is relative to fcc Ac, hcp Cd and diamond Si.", "Our list of phases has no other structure of this formula, so none was compared.", "Actinium has no stable isotope, so this crystal is radioactive."], "values": {"formation_energy_eV_per_atom": -0.554, "energy_above_hull_meV_per_atom": 0, "cohesive_energy_eV_per_atom": 3.64, "band_gap_eV": 0.0, "states_at_fermi_level_per_eV_per_atom": 0.51, "unenhanced_sommerfeld_coefficient_mJ_per_K2_per_mol_of_atoms": 1.19, "density_g_per_cm3": 7.64, "volume_Å3_per_atom": 26.63, "magnetic_order": "none", "formation_energy_with_spin_orbit_eV_per_atom": -0.552, "band_gap_with_spin_orbit_eV": 0.0, "states_at_fermi_level_with_spin_orbit_per_eV_per_atom": 0.51, "dimensions_of_bonding": 3, "is_polar": false, "nearest_neighbours_Å": {"Si–Si": 2.43, "Cd–Si": 2.69, "Ac–Si": 3.36}, "neighbours": {"Ac": "6 Si (4 at 3.36 and 2 at 3.44 Å), 6 Cd (2 at 3.56 and 4 at 3.58 Å) and 4 Ac (2 at 4.01 and 2 at 4.05 Å)", "Cd": "1 Si at 2.69 Å, 2 Cd at 2.78 Å and 6 Ac (2 at 3.56 and 4 at 3.58 Å)", "Si": "2 Si at 2.43 Å (113° apart), 1 Cd at 2.69 Å and 6 Ac (4 at 3.36 and 2 at 3.44 Å)"}, "lowest_mixture_of_other_formulas": [{"formula": "AcCd3", "space_group": "Cmcm", "share_of_atoms": 0.444, "formation_energy_eV_per_atom": -0.355, "structure_is_from": "OQMD"}, {"formula": "Ac10Si17", "space_group": "Imm2", "share_of_atoms": 0.429, "formation_energy_eV_per_atom": -0.633, "structure_is_by_analogy": true}, {"formula": "AcSi", "space_group": "Cmcm", "share_of_atoms": 0.127, "formation_energy_eV_per_atom": -0.656, "structure_is_by_analogy": true}], "energy_above_that_mixture_meV_per_atom": -42}, "structure": {"cell": {"a": 4.053, "b": 4.923, "c": 16.015}, "sites": [["Ac", "4e", 0, 0.25, 0.1421], ["Cd", "4e", 0, 0.25, 0.5404], ["Si", "4e", 0, 0.25, 0.7082]], "relaxed_in": "r²SCAN", "before_relaxation": {"source": "a calculated one from the Alexandria database", "space_group": "Imma", "cell": {"a": 4.044, "b": 4.927, "c": 16.105}, "sites": [["Ac", "4e", 0, 0.25, 0.144], ["Cd", "4e", 0, 0.25, 0.5407], ["Si", "4e", 0, 0.25, 0.7085]]}}, "notes_on_the_results": {"notes": ["The relaxed crystal is itself among the listed phases, one from Alexandria.", "No lower state came from starting with parallel or opposed spins."]}, "run_times": {"relaxation_and_ground_state": ["The learned potential PET-MAD, first guess at the structure, which DFT may not use (6 atoms): 12 s on 4 vCPUs (AMD EPYC).", "r²SCAN single point, 9 runs (6 atoms): from 9 s (240 k-points, light settings) to 73 s (240 k-points, spin-polarised, light settings) on 4 vCPUs (Intel Xeon), summing to 4.8 min.", "r²SCAN single point, 4 runs (12 atoms, spin-polarised, light settings): from 39 s to 61 s (both of those: 120 k-points) on 16 vCPUs (Intel Xeon), summing to 3.3 min.", "r²SCAN relaxation (6 atoms, 243 k-points, 5 steps): 65 s on 4 vCPUs (Intel Xeon).", "r²SCAN relaxation (6 atoms, 576 k-points, 4 steps): 27 s on 16 vCPUs (Intel Xeon).", "r²SCAN single point with band energies (6 atoms, 288 k-points, bands at 229 k-points): 9 s on 16 vCPUs (AMD EPYC).", "r²SCAN single point with density of states (6 atoms, 144 k-points, 1,152-point k-mesh for the density of states): 29 s on 4 vCPUs (Intel Xeon).", "r²SCAN+SOC single point with density of states (6 atoms, 144 k-points, 1,152-point k-mesh for the density of states): 51 s on 16 vCPUs (AMD EPYC).", "Together these used 1.7 vCPU-hours."]}}